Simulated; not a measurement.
{"formula": "ZnRh2Se4", "space_group": "Fd-3m", "property": "point defect", "of": {"defect": "Se on Zn's site"}, "method": {"name": "DD-RSH-CAM supercell at one k-point, with the atoms held where r²SCAN left them after a search in PBEsol, and corrected for its size", "program": "VASP 6.6.1, with our DFT code for the band gap and the permittivities, and pydefect 0.10.1 for the correction"}, "notes": ["Only the nearest neighbours are listed, so longer bonds may be left out."], "caution": "Some of these results are doubtful; see the notes after them.", "structure": {"origin_choice": 2, "cell": {"a": 10.454}, "sites": [["Zn", "8a", 0.125, 0.125, 0.125], ["Rh", "16d", 0.5, 0.5, 0.5], ["Se", "32e", 0.2623, 0.2623, 0.2623]], "relaxed_in": "r²SCAN", "starting_structure": "a calculated one, made by putting other elements into a structure from the Materials Project or the Crystallography Open Database and relaxing it with the learned potential PET-OMat"}, "values": {"host_band_gap_eV": 1.35, "stable_charges": [0], "further_charges_may_be_stable": true, "transition_levels": []}, "ground_state": {"method": "r²SCAN", "program": "our DFT code", "energy_above_hull_meV_per_atom": 5, "magnetic_order": "none"}, "notes_on_the_results": {"notes": ["Charges from +4 to 0 were calculated, in a supercell of 56 atoms whose images lie 10.5 Å apart. There, at one mean-value k-point, away from Γ, VASP relaxed 18 defect structures with PBEsol, and then, with r²SCAN, the best at each charge that the defect held. A relaxation stops, often at its first step in the second functional, once it is predicted to gain under 4 meV more in the first or 8 meV in the second, and that gain is counted. One that runs out of steps may have up to 50 meV left. The size correction (after Kumagai and Oba) uses a static permittivity of 15.4.", "VASP then ran DD-RSH-CAM on two of the defect's structures and on the perfect cell, with the atoms held. Those are the states that were stable in r²SCAN or might become so, and the hybrid hasn't tested any other charge. The valence-band top is the perfect cell's highest level, moved by r²SCAN's step from its k-point to the true top, and the gap of 1.4 eV is DD-RSH-CAM's by our DFT code. DD-RSH-CAM's share of exact exchange falls from 100% at short range to 7% at long range, which is the inverse of the crystal's electronic permittivity, and is half way between at 0.4 Å. Where a band edge is made of d levels whose shell isn't full, DD-RSH-CAM's gap can be far too wide: by 1 to 3 eV in the monoxides from MnO to NiO (Liu et al., 2020, J. Phys.: Condens. Matter 32, 015502). In our tests it is 0.7 eV too wide in TiO₂, whose shell is empty, and in LiCoO₂, whose cobalt has no moment, it is 6.5 eV where HSE06 gives 4.2.", "The defect is neutral at every Fermi level, with no level found in the gap. No positive state was found to be stable in the gap (though the crossing (+2/0) lies only 0.04 eV inside the valence band). No negative state was found to be stable in the gap.", "Counting from the valence-band top, the study from r²SCAN's energies, in HSE06's gap of 1.3 eV, has (+2/0) unsettled at 0.20 eV.", "At a charge of 0, it has 3 Se at 2.51 Å, where Zn had 4 Se at 2.49 Å (of which 1 Se is now 3.33 Å away), and lies 0.8 Å off the site.", "No run was made at a negative charge, since the search stops where PBEsol shows no level of the defect's own for more electrons, so such a state isn't ruled out. Not every starting structure settled in the search for a distortion that traps an electron at a charge of +2, so a lower state at a charge of +1 may have been missed.", "The remaining notes are on the crystal's structure and ground state.", "At its size, the gap in r²SCAN is typically 20 to 40% too narrow, by our tests, and can be under half the real one."], "on_the_method": {"known_error": "This sort of defect wasn't checked systematically, but donors' levels deeper than 0.1 eV were 0.4 eV from measured ones on average, and anion vacancies' 0.2 eV."}}, "run_times": {"this_property": ["Our DFT code, r²SCAN DFPT permittivity and Born charges with their ground state (14 atoms, 5×5×5 k-mesh, further k-points of its own for the field's response): 24 s on 16 vCPUs (AMD EPYC).", "Our DFT code, RPA@r²SCAN dielectric matrix at one q-point with its ground state (14 atoms, 4 k-points, 1,192 empty bands, 150 eV screening cutoff): 20 s on 16 vCPUs (AMD EPYC).", "Our DFT code, DD-RSH-CAM single point (14 atoms, 4×4×4 k-mesh): 97 s on 16 vCPUs (Intel Xeon).", "Our DFT code, DD-RSH-CAM's screened stand-in single point with band energies (14 atoms, 4×4×4 k-mesh, bands at 3 k-points): 86 s on 16 vCPUs (AMD EPYC).", "Our DFT code, r²SCAN single point (14 atoms, 3×3×3 k-mesh): 6 s on 4 vCPUs (AMD EPYC).", "Our DFT code, HSE06 single point with band energies (14 atoms, 4×4×4 k-mesh, bands at 3 k-points): 89 s on 16 vCPUs (AMD EPYC).", "Our DFT code, r²SCAN single point with band energies (14 atoms, 4×4×4 k-mesh, bands at 4 k-points): 9 s on 4 vCPUs (Intel Xeon).", "Our DFT code, r²SCAN DFPT Γ-point phonons, permittivity and Born charges with their ground state (14 atoms, 5×5×5 k-mesh, further k-points of its own for the field's response): 72 s on 16 vCPUs (AMD EPYC).", "pydefect, finite-size charge corrections, 15 runs: 2 to 3 s each on 4 vCPUs (AMD EPYC), summing to 32 s.", "Its runs, timed or not, include those on the perfect crystal, and the semilocal search for the defect's structures."]}}